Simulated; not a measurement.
{"material": "amorphous SiO₂/largely crystalline HfO₂ with an oxide layer of 50% Na and 50% Tc, at 10.9×10¹⁴ cations/cm²", "family": "thinner and thicker dipole layers between amorphous silica and largely crystalline hafnia", "design": {"dopant": "Na", "codopant": "Tc", "share": 50, "cations": 12}, "added_cations_1e14_per_cm2": {"Na": 5.44, "Tc": 5.44}, "method": "Learned potentials made this structure. NEP89 quenched the two films, and PET-MAD relaxed them, and then, with every mass set to 25 u, melted the middle of the stack at 5000 K, held it at 3200 K for 4.5 ps, cooled it to 1400 K in 9 ps and then to 100 K, and relaxed it. r²SCAN at 500 eV (PAW, Γ point, dipole correction) then relaxed it for up to 12 steps, towards 0.12 eV/Å. Atoms tagged 0 stayed where the potentials put them, and those tagged 2 moved as one body. The undoped stacks' and crystalline oxides' values were calculated beforehand in the DFT code, with the same PAW files. A threshold shift is the vacuum step of a blank, which is the same stack with a layer of HfO₂, less this stack's. In trials with Tc alone, at eight cations a cell, no chain of bonds joined the silica to the hafnia in 8 of 11 cells. The shift of such a cell is that of two separate faces with the oxide between them, and not of a bonded gate stack. The blank's layer has as many cations as this one. What HSE06 adds to the blank is taken from a blank with eight. No cell was tested for whether bonds still join the silica to the hafnia.", "check_against_measurements": "At this dose the method failed its check. With La, Al and Y, mean shifts from the blank were 0.37 V off, where predicting no shift gives 0.29, though the three came out in the measured order. From the stack with no layer, which wasn't the check's zero, they were 0.20 V off. The measured values were interpolated or scaled from other doses, and the other elements and quantities are unchecked at this one. No measured shift was compared for Na. No measured shift was compared for Tc.", "limits": "There is no silicon channel, gate metal or fixed charge, and the layer was put at the interface by hand. The potentials have no explicit long-range electrostatics. PET-MAD's energies favour large dipoles more than r²SCAN's do, so it probably exaggerates differences between layers. The slab's free faces can set its gap. The melt's height is fixed by an assumed volume for each oxide, which the added thickness mostly repeats.", "note": "This is one small glass. Its step scatters from glass to glass by 0.6 to 1.2 V, depending on the layer, so only the mean of many is a prediction. A state's shares are as the DFT code divides it among the atoms, and another division would give other shares.", "zero_of_the_shifts": "The blank only adds HfO₂ to HfO₂, which should shift nothing, yet its vacuum step lies 0.41 ± 0.05 V from that of the stack with no layer, for an unknown cause. So the zero of these shifts is unsure by about that much, and those from the blank were mostly more negative than the measured ones.", "left_out_of_the_mean_because": "the gap was under 0.2 eV", "r2SCAN": {"vacuum_step_hafnia_less_silica_eV": 0.362, "slab_gap_eV": 0.147, "highest_filled_state_shares": {"O": 0.35, "Si": 0.0, "Hf": 0.03, "Na": 0.01, "Tc": 0.61}, "lowest_empty_state_shares": {"O": 0.49, "Si": 0.0, "Hf": 0.01, "Na": 0.01, "Tc": 0.49}, "threshold_shift_V": -1.8, "largest_force_left_eV_per_angstrom": 0.232, "dopants": {"Na": {"effective_coordination_number": 4.88, "oxygen_bond_angstrom": 2.408, "share_of_its_oxygens_on_Si": 0.07, "share_of_its_oxygens_on_Hf": 0.43}, "Tc": {"effective_coordination_number": 4.28, "oxygen_bond_angstrom": 1.754, "share_of_its_oxygens_on_Si": 0.0, "share_of_its_oxygens_on_Hf": 0.38}}, "Si_O_Si_bridges": 48, "oxygens_on_one_Si": 0, "O_O_bonds": 1}, "structure_from_the_learned_potentials": {"cell_angstrom": [10.5, 10.5, 32.0], "elements": "O Si Si O O Si Si O O Si O O O O O O Si Si O O O O O Si O O O O O Si O O Si Si Si O O O O O Si O Si O O Si O Si O O O O O O Si Si Si O Si O Si O O O O O Si Si Si O O O O O Hf O O O O O Hf O Hf O Hf O O O O Hf O O O O O Hf O Hf Hf O Hf O O Hf Hf O O O O Hf O O Hf O O Hf Hf O Hf Hf O Hf Hf O O O Hf O O O O Hf O Hf O O Hf Hf O O O O O O Na O Tc Tc Tc O O O O Na O Tc O O O Tc O O O O O O O O O Na Na O Tc O O Na Na O O O", "tags": "100010010110110111110011000011111010011100101100100110011100101100100111222212212121221211222221122221211212112212211212111111212112211222111111111111111111111111111111111111111111", "positions_angstrom": [[1.179, 3.638, 10.684], [0.858, 0.258, 6.547], [0.683, 7.931, 6.199], [0.767, 7.976, 7.83], [2.795, 0.389, 18.105], [5.648, 7.048, 6.454], [1.409, 3.101, 6.612], [4.192, 6.063, 12.313], [6.904, 7.275, 5.402], [3.18, 1.504, 11.884], [0.258, 9.411, 12.079], [8.52, 2.298, 8.075], [4.688, 2.127, 12.187], [6.197, 0.171, 12.107], [2.857, 6.079, 7.919], [2.81, 10.454, 12.202], [2.563, 6.291, 12.089], [6.218, 1.734, 11.742], [9.471, 7.199, 11.211], [1.966, 8.979, 10.142], [10.346, 3.455, 6.354], [1.143, 9.414, 5.665], [2.287, 2.532, 12.804], [9.574, 8.814, 11.123], [4.306, 6.373, 5.798], [8.108, 4.556, 6.853], [7.948, 8.412, 7.486], [8.141, 2.042, 5.602], [8.101, 9.266, 11.576], [7.699, 2.62, 9.415], [8.799, 4.863, 11.777], [2.246, 6.188, 10.503], [5.3, 6.771, 11.308], [8.178, 8.204, 5.866], [6.545, 9.417, 11.144], [1.36, 10.481, 8.07], [1.685, 6.778, 5.671], [2.868, 1.722, 10.304], [6.447, 9.456, 9.522], [2.246, 7.814, 12.543], [8.206, 0.493, 6.155], [6.148, 6.028, 7.602], [8.8, 3.278, 11.984], [6.993, 0.261, 7.25], [1.697, 5.099, 12.847], [1.855, 9.197, 11.762], [1.627, 2.932, 8.199], [8.802, 3.104, 6.678], [9.937, 9.33, 9.632], [5.395, 8.51, 7.183], [6.852, 3.969, 9.104], [8.911, 2.648, 10.499], [4.716, 6.52, 9.815], [9.749, 0.4, 6.669], [2.838, 5.842, 6.325], [2.298, 3.088, 9.634], [8.35, 6.086, 10.842], [6.822, 6.273, 11.353], [6.639, 9.308, 7.918], [1.596, 1.596, 5.979], [1.168, 3.615, 12.302], [2.412, 4.269, 6.039], [5.442, 8.344, 11.644], [6.534, 1.739, 10.142], [9.667, 7.594, 5.676], [8.064, 9.692, 5.16], [3.357, 5.748, 9.396], [0.899, 9.18, 8.92], [7.376, 5.182, 8.17], [8.366, 5.965, 9.216], [10.211, 3.065, 12.789], [3.534, 4.139, 9.545], [4.536, 6.48, 25.028], [4.205, 8.23, 26.839], [3.057, 9.98, 26.413], [7.014, 4.73, 26.793], [7.894, 3.376, 17.454], [9.458, 8.233, 26.836], [7.057, 9.984, 24.834], [3.888, 6.015, 16.833], [0.393, 1.23, 25.307], [5.832, 9.71, 21.092], [5.65, 4.73, 25.315], [5.831, 8.176, 23.14], [3.06, 2.98, 26.411], [1.762, 4.736, 26.789], [5.78, 4.774, 23.164], [7.063, 6.474, 24.832], [4.628, 4.914, 19.286], [1.39, 9.815, 19.377], [4.533, 2.98, 25.02], [4.531, 9.983, 25.029], [9.784, 6.484, 25.023], [1.761, 1.23, 26.779], [9.458, 4.736, 26.84], [2.194, 9.977, 22.727], [0.129, 5.958, 16.965], [8.313, 6.481, 26.416], [5.648, 1.233, 25.318], [9.456, 1.226, 26.835], [8.311, 2.982, 26.421], [5.849, 6.419, 21.196], [1.808, 2.984, 24.827], [9.889, 4.652, 21.572], [2.172, 2.928, 22.719], [7.063, 2.981, 24.835], [3.193, 1.173, 22.633], [9.784, 2.984, 25.031], [0.642, 1.248, 23.163], [10.149, 1.266, 21.326], [9.777, 9.981, 25.018], [7.016, 8.23, 26.785], [0.005, 6.363, 18.937], [1.808, 9.978, 24.826], [1.812, 6.48, 24.827], [7.118, 3.124, 22.678], [7.264, 6.521, 22.67], [4.202, 1.235, 26.839], [4.584, 8.175, 21.296], [3.06, 6.48, 26.414], [0.711, 4.753, 23.208], [9.83, 8.262, 21.627], [2.023, 6.441, 22.724], [9.921, 8.95, 14.927], [9.76, 4.645, 19.556], [8.69, 6.568, 21.123], [0.398, 4.735, 25.312], [0.667, 6.374, 21.205], [1.764, 8.232, 26.783], [6.31, 1.273, 23.068], [8.357, 4.78, 22.944], [8.311, 9.98, 26.415], [7.014, 1.235, 26.794], [7.05, 9.881, 22.648], [0.652, 8.132, 23.177], [4.204, 4.726, 26.834], [0.397, 8.234, 25.308], [5.646, 8.232, 25.315], [3.425, 6.272, 21.163], [10.464, 8.325, 19.584], [8.721, 2.684, 21.551], [0.306, 0.964, 19.436], [0.792, 3.054, 21.278], [6.525, 6.575, 17.659], [9.589, 6.296, 15.007], [0.969, 9.176, 17.346], [0.367, 10.0, 15.912], [4.586, 4.771, 21.554], [3.43, 1.933, 17.583], [8.335, 8.228, 23.001], [4.812, 2.238, 18.518], [4.382, 7.746, 19.047], [7.429, 6.919, 14.932], [7.238, 4.965, 19.171], [8.62, 4.095, 14.86], [6.717, 7.657, 16.32], [9.275, 6.487, 17.34], [9.93, 0.865, 16.338], [1.669, 0.056, 14.996], [7.398, 3.359, 15.811], [6.09, 3.664, 21.033], [7.363, 2.634, 12.519], [3.022, 9.495, 20.628], [3.845, 1.96, 15.923], [5.208, 8.254, 15.838], [2.077, 6.165, 18.815], [8.73, 10.249, 21.564], [3.221, 8.212, 22.854], [3.281, 4.74, 23.038], [10.253, 2.842, 18.116], [7.825, 10.219, 14.741], [7.137, 1.75, 15.285], [3.792, 6.211, 18.502], [3.568, 3.332, 21.114], [5.925, 4.211, 15.598], [4.747, 1.26, 20.825], [4.16, 3.575, 14.291], [2.25, 3.135, 17.858], [0.714, 9.922, 21.374], [7.667, 9.032, 16.709]]}, "structure_after_r2SCAN": {"cell_angstrom": [10.5, 10.5, 32.0], "elements": "O Si Si O O Si Si O O Si O O O O O O Si Si O O O O O Si O O O O O Si O O Si Si Si O O O O O Si O Si O O Si O Si O O O O O O Si Si Si O Si O Si O O O O O Si Si Si O O O O O Hf O O O O O Hf O Hf O Hf O O O O Hf O O O O O Hf O Hf Hf O Hf O O Hf Hf O O O O Hf O O Hf O O Hf Hf O Hf Hf O Hf Hf O O O Hf O O O O Hf O Hf O O Hf Hf O O O O O O Na O Tc Tc Tc O O O O Na O Tc O O O Tc O O O O O O O O O Na Na O Tc O O Na Na O O O", "tags": "100010010110110111110011000011111010011100101100100110011100101100100111222212212121221211222221122221211212112212211212111111212112211222111111111111111111111111111111111111111111", "positions_angstrom": [[1.14, 3.645, 10.663], [0.858, 0.258, 6.547], [0.683, 7.931, 6.199], [0.767, 7.976, 7.83], [1.922, 0.005, 17.682], [5.648, 7.048, 6.454], [1.409, 3.101, 6.612], [4.174, 6.065, 12.284], [6.904, 7.275, 5.402], [3.142, 1.489, 11.874], [0.231, 9.419, 12.058], [8.52, 2.298, 8.075], [4.641, 2.111, 12.083], [6.171, 0.17, 12.067], [2.857, 6.079, 7.919], [2.791, 10.437, 12.195], [2.547, 6.275, 12.083], [6.169, 1.726, 11.699], [9.477, 7.199, 11.175], [1.948, 8.974, 10.146], [10.346, 3.455, 6.354], [1.143, 9.414, 5.665], [2.215, 2.494, 12.777], [9.56, 8.816, 11.102], [4.306, 6.373, 5.798], [8.108, 4.556, 6.853], [7.948, 8.412, 7.486], [8.141, 2.042, 5.602], [8.078, 9.246, 11.528], [7.696, 2.618, 9.419], [8.754, 4.878, 11.781], [2.227, 6.174, 10.492], [5.28, 6.776, 11.301], [8.178, 8.204, 5.866], [6.52, 9.414, 11.132], [1.36, 10.481, 8.07], [1.685, 6.778, 5.671], [2.796, 1.695, 10.291], [6.431, 9.446, 9.504], [2.211, 7.79, 12.52], [8.206, 0.493, 6.155], [6.148, 6.028, 7.602], [8.755, 3.288, 11.987], [6.993, 0.261, 7.25], [1.7, 5.065, 12.827], [1.832, 9.186, 11.778], [1.627, 2.932, 8.199], [8.802, 3.104, 6.678], [9.927, 9.337, 9.608], [5.395, 8.51, 7.183], [6.852, 3.969, 9.104], [8.909, 2.674, 10.492], [4.705, 6.508, 9.802], [9.749, 0.4, 6.669], [2.838, 5.842, 6.325], [2.275, 3.08, 9.645], [8.344, 6.097, 10.828], [6.816, 6.314, 11.313], [6.639, 9.308, 7.918], [1.596, 1.596, 5.979], [1.13, 3.604, 12.28], [2.412, 4.269, 6.039], [5.401, 8.352, 11.612], [6.53, 1.716, 10.097], [9.667, 7.594, 5.676], [8.064, 9.692, 5.16], [3.345, 5.734, 9.404], [0.899, 9.18, 8.92], [7.376, 5.182, 8.17], [8.37, 5.965, 9.199], [10.168, 3.086, 12.785], [3.517, 4.124, 9.545], [3.742, 6.05, 24.723], [3.412, 7.799, 26.534], [2.263, 9.55, 26.108], [6.221, 4.3, 26.488], [7.35, 2.954, 17.196], [8.665, 7.803, 26.532], [6.263, 9.553, 24.529], [2.824, 5.678, 16.345], [-0.4, 0.8, 25.002], [5.051, 9.24, 20.756], [4.856, 4.299, 25.01], [5.022, 7.734, 22.814], [2.266, 2.549, 26.106], [0.968, 4.305, 26.484], [5.022, 4.368, 22.892], [6.269, 6.044, 24.527], [3.779, 4.534, 18.697], [0.627, 9.382, 19.095], [3.739, 2.55, 24.715], [3.738, 9.553, 24.724], [8.991, 6.053, 24.719], [0.967, 0.8, 26.474], [8.664, 4.305, 26.535], [1.393, 9.565, 22.441], [-0.836, 5.65, 16.724], [7.519, 6.05, 26.112], [4.854, 0.802, 25.013], [8.662, 0.796, 26.53], [7.518, 2.551, 26.117], [4.994, 5.959, 20.852], [1.014, 2.554, 24.522], [9.096, 4.177, 21.27], [1.382, 2.522, 22.407], [6.27, 2.55, 24.53], [2.392, 0.751, 22.375], [8.99, 2.554, 24.726], [-0.164, 0.81, 22.853], [9.356, 0.819, 21.023], [8.984, 9.55, 24.713], [6.223, 7.8, 26.48], [-0.914, 5.992, 18.696], [1.014, 9.547, 24.521], [1.018, 6.05, 24.522], [6.308, 2.685, 22.345], [6.458, 6.112, 22.325], [3.408, 0.804, 26.534], [3.753, 7.749, 20.937], [2.266, 6.049, 26.11], [-0.101, 4.309, 22.896], [9.004, 7.87, 21.331], [1.184, 6.024, 22.416], [9.594, 8.278, 14.685], [8.915, 4.227, 19.281], [7.812, 6.254, 20.722], [-0.395, 4.304, 25.007], [-0.211, 5.974, 20.928], [0.971, 7.802, 26.479], [5.51, 0.828, 22.761], [7.547, 4.383, 22.571], [7.518, 9.549, 26.11], [6.22, 0.804, 26.489], [6.235, 9.443, 22.332], [-0.157, 7.719, 22.881], [3.411, 4.296, 26.529], [-0.396, 7.804, 25.004], [4.852, 7.801, 25.01], [2.589, 5.812, 20.868], [9.649, 7.97, 19.272], [7.931, 2.228, 21.283], [-0.459, 0.525, 19.132], [-0.008, 2.611, 20.95], [5.568, 6.233, 17.215], [8.614, 6.14, 14.835], [0.57, 8.408, 17.107], [0.185, 9.236, 15.61], [3.77, 4.398, 21.402], [2.712, 1.517, 17.289], [7.536, 7.8, 22.721], [4.08, 1.672, 18.272], [3.419, 7.309, 18.716], [6.563, 7.144, 14.66], [6.304, 4.646, 18.905], [8.165, 3.883, 14.692], [5.726, 7.564, 16.129], [8.296, 6.133, 17.133], [9.854, 0.197, 15.928], [1.566, -0.954, 14.704], [6.949, 3.013, 15.537], [5.231, 3.181, 20.762], [7.304, 2.648, 12.439], [2.246, 9.144, 20.317], [3.173, 1.622, 15.647], [4.186, 8.108, 15.699], [1.147, 5.621, 18.51], [7.927, 9.82, 21.268], [2.405, 7.787, 22.506], [2.429, 4.333, 22.827], [9.745, 2.534, 18.015], [7.668, 9.834, 15.076], [6.881, 1.41, 14.934], [2.834, 5.791, 18.056], [2.812, 2.915, 20.883], [5.437, 3.776, 15.309], [3.999, 0.884, 20.586], [3.234, 3.905, 14.891], [1.611, 2.791, 17.576], [-0.07, 9.491, 21.073], [6.584, 8.877, 16.831]]}, "run_times": ["melt and quench of 2 cells with the learned potential PET-MAD, 64 runs (180 atoms): 3,535 to 6,091 s each on 4 vCPUs (AMD EPYC).", "r²SCAN relaxation, 128 runs (180 atoms): 208 to 1,401 s each on 16 vCPUs (AMD EPYC, Intel Xeon).", "HSE06 single point (180 atoms): 2,008 s on 16 vCPUs (AMD EPYC)."]}